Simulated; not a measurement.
{"formula": "C6H14Cl2CuN6O4", "space_group": "P2_1/c", "property": "refractive index and optical absorption", "method": {"name": "r²SCAN+rVV10 by independent particles, moved to HSE06's gap, without excitons, local fields, phonons or spin–orbit coupling", "program": "dft", "known_error": "We have no test on magnets, and in our tests on 54 other crystals with direct gaps over 1.2 eV, it missed the refractive index measured below the gap by 3% on average."}, "notes": ["In a magnet one shift for all transitions is crude, and those within an ion's own shell, which colour many such crystals, are missing. Local fields, which are strong in a molecule or a molecular ion, would lower the index most along its bonds, and can halve the birefringence, though they hardly changed a carbonate's.", "The onsets share the error of HSE06's gap. In our tests on nine magnetic oxides of copper, HSE06's gap was always wider than the measured one, by 1.4 eV on average.", "Coordinates of k are in the reciprocal axes of the conventional cell.", "The remaining notes are on the crystal's structure and ground state.", "r²SCAN binds monovalent Cu in oxides too weakly against divalent Cu and the metal, by about 0.1 eV for each Cu atom in our test against measurement. So it makes Cu₂O unstable against CuO and Cu, though the real one is stable. r²SCAN binds monovalent Cu in halides too weakly against divalent Cu and the metal, by 0.3 to 0.5 eV for each Cu atom in our tests against measurement. So it makes the real CuCl, CuBr and CuI unstable, and halides with less Cu too stable.", "Without a U, the gap in r²SCAN+rVV10 of a compound with moments on an open d shell can be several times too narrow.", "r²SCAN+rVV10 can choose the wrong magnetic order, or give one to a crystal that really has none."], "caution": "The crystal's structure or ground state is in some doubt; see the notes after the results.", "structure": {"cell": {"a": 6.88, "b": 12.824, "c": 7.125, "beta": 97.62}, "sites": [["Cu", "2a", 0, 0, 0], ["C", "4e", 0.2321, 0.0958, 0.2804], ["C", "4e", 0.3083, 0.188, 0.4008], ["C", "4e", 0.3779, 0.7419, 0.9276], ["O", "4e", 0.0861, 0.1193, 0.1559], ["O", "4e", 0.3066, 0.0083, 0.3016], ["N", "4e", 0.205, 0.7162, 0.8303], ["N", "4e", 0.4259, 0.6581, 0.4526], ["N", "4e", 0.4978, 0.167, 0.5055], ["H", "4e", 0.0957, 0.7299, 0.3162], ["H", "4e", 0.1698, 0.6396, 0.8162], ["H", "4e", 0.1981, 0.2074, 0.4935], ["H", "4e", 0.3152, 0.2544, 0.3063], ["H", "4e", 0.3363, 0.6013, 0.3909], ["H", "4e", 0.4506, 0.1343, 0.9647], ["H", "4e", 0.4622, 0.5914, 0.967], ["Cl", "4e", 0.1916, 0.0484, 0.7791]], "relaxed_in": "r²SCAN+rVV10", "starting_structure": "a measured one from the Crystallography Open Database"}, "values": {"refractive_index_at_long_wavelengths": 1.66, "electronic_permittivity": 2.77, "refractive_index_at_589_nm": 1.69, "refractive_index_at_589_nm_by_polarisation": {"at 28° from c": 1.6, "along b": 1.72, "at 35° from a": 1.73}, "birefringence_at_long_wavelengths": 0.13, "birefringence_at_589_nm": 0.13, "abbe_number": 40, "onset_of_direct_absorption_at_1_per_μm_eV": 4.13, "onset_above_band_gap_eV": 0.61, "onset_of_direct_absorption_at_10_per_μm_eV": 4.89, "direct_absorption_at_589_nm_per_μm": 0, "efficiency_of_an_ideal_solar_cell_0.5_μm_thick_by_direct_absorption_percent": 0.0}, "ground_state": {"method": "r²SCAN+rVV10", "program": "dft", "energy_above_hull_meV_per_atom": 100, "magnetic_order": "ferromagnetic", "kind_of_order_is_decided_in_this_method": false}, "notes_on_the_results": {"notes": ["Every transition is moved up by 1.75 eV, which makes the least direct gap 4.02 eV, as in HSE06. The band gap in HSE06 is 3.51 eV, and without a phonon or the flip of a spin nothing is absorbed between the two.", "The transition across r²SCAN+rVV10's least direct gap, at the zone-boundary point k = (0.5, 0, 0), is forbidden or nearly so: its Kane energy 2|p|²/m is under 0.01 eV. The first transition at that point whose mean Kane energy is 1 eV or more lies 1.94 eV higher.", "The polarisations' onsets lie close together: their spread, from where one reaches 1 per μm to where all do, is 0.06 eV.", "Up to 11 eV, the mean ε₂, smoothed by 0.1 eV, has 5 peaks, of which the lowest in energy and the most prominent are 0.35 at 4.3 eV, 1.6 at 5.9 eV, 3.9 at 8.2 eV and 2.1 at 9.8 eV.", "The remaining notes are on the crystal's structure and ground state.", "The magnetic order is undecided, since the lowest states are too close to rank with confidence."]}, "run_times": {"this_property": ["HSE06 single point with band energies (66 atoms, 12 k-points, bands at 7 k-points, spin-polarised): 88 s on 32 vCPUs (Intel Xeon).", "r²SCAN+rVV10 single point with independent-particle optics (66 atoms, 72 k-points, 36-point k-mesh for the optics, 281 bands, k·p interpolation between the k-points, spin-polarised): 2.0 min on 16 vCPUs (Intel Xeon).", "r²SCAN+rVV10 single point with independent-particle optics (66 atoms, 72 k-points, 1 k-point for the optics, 85 empty bands, spin-polarised): 2.8 min on 16 vCPUs (Intel Xeon).", "Together these used 2.1 vCPU-hours."]}}